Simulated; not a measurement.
{"formula": "ZnFe2(PO4)2", "space_group": "C2/c", "property": "electric field gradients and quadrupole couplings", "method": {"name": "r²SCAN+U (U = 2.5 eV on Fe)", "program": "dft", "known_error": "In our tests on 74 crystals, none a known magnet or with a U, 83 quadrupole couplings lay typically 10% from the measured ones, but small ones can be far off, and in four salts with nearly degenerate d orbitals Fe's Mössbauer splittings were mostly 1.6 to 3 times too large."}, "notes": ["The gradients are for atoms at rest. Vzz is the tensor's principal value of largest size. A coupling is the size of eQVzz/h, for the isotope's tabulated quadrupole moment Q (Stone, IAEA, INDC(NDS)-0833, 2021). A site's number counts its element's sites in the structure's order.", "The gradients are those of the magnetic state, whose order, uneven filling of the orbitals or slight distortion can give a site a gradient or an asymmetry that the structure's symmetry forbids. Where it makes a site's atoms differ, the largest is given. An NQR line leaves out the hyperfine field of that order, which would split it.", "The remaining notes are on the crystal's structure and ground state.", "In our tests on oxides, the gap in r²SCAN with a U missed measured ones by 0.5 eV on average, and was about as often too wide as too narrow.", "r²SCAN+U can choose the wrong magnetic order, or give one to a crystal that really has none."], "caution": "Some of these results are doubtful; see the notes after them.", "values": {"sites": {"Zn": {"Vzz_1e21_V_per_m2": 3.35, "asymmetry": 0.7, "Vzz_axis": "at 63° to its shortest bond (to O)", "isotope": "67Zn", "quadrupole_coupling_size_MHz": 9.87, "highest_NQR_line_MHz": 2.75}, "Fe1": {"Vzz_1e21_V_per_m2": -12.7, "asymmetry": 0.95}, "Fe2": {"Vzz_1e21_V_per_m2": 20.2, "asymmetry": 0.5}, "Fe3": {"Vzz_1e21_V_per_m2": 15.3, "asymmetry": 0.62}, "P1": {"Vzz_1e21_V_per_m2": 1.21, "asymmetry": 0.33}, "P2": {"Vzz_1e21_V_per_m2": -1.66, "asymmetry": 0.38}, "O1": {"Vzz_1e21_V_per_m2": 9.06, "asymmetry": 0.61, "isotope": "17O", "quadrupole_coupling_size_MHz": 5.61, "highest_NQR_line_MHz": 1.58}, "O2": {"Vzz_1e21_V_per_m2": 9.68, "asymmetry": 0.46, "isotope": "17O", "quadrupole_coupling_size_MHz": 5.99, "highest_NQR_line_MHz": 1.73}, "O3": {"Vzz_1e21_V_per_m2": 8.19, "asymmetry": 0.23, "isotope": "17O", "quadrupole_coupling_size_MHz": 5.07, "highest_NQR_line_MHz": 1.5}, "O4": {"Vzz_1e21_V_per_m2": 8.29, "asymmetry": 0.7, "isotope": "17O", "quadrupole_coupling_size_MHz": 5.13, "highest_NQR_line_MHz": 1.43}, "O5": {"Vzz_1e21_V_per_m2": 9.0, "asymmetry": 0.76, "isotope": "17O", "quadrupole_coupling_size_MHz": 5.57, "highest_NQR_line_MHz": 1.53}, "O6": {"Vzz_1e21_V_per_m2": 8.06, "asymmetry": 0.8, "isotope": "17O", "quadrupole_coupling_size_MHz": 4.99, "highest_NQR_line_MHz": 1.36}, "O7": {"Vzz_1e21_V_per_m2": -9.08, "asymmetry": 0.92, "isotope": "17O", "quadrupole_coupling_size_MHz": 5.62, "highest_NQR_line_MHz": 1.51}, "O8": {"Vzz_1e21_V_per_m2": 8.4, "asymmetry": 0.76, "isotope": "17O", "quadrupole_coupling_size_MHz": 5.2, "highest_NQR_line_MHz": 1.43}}}, "structure": {"cell": {"a": 16.097, "b": 4.821, "c": 17.032, "beta": 117.88}, "sites": [["Zn", "8f", 0.2383, 0.0714, 0.1621], ["Fe", "4a", 0, 0, 0], ["Fe", "4e", 0, 0.6913, 0.25], ["Fe", "8f", 0.1245, 0.4447, 0.9609], ["P", "8f", 0.1008, 0.4753, 0.6345], ["P", "8f", 0.1604, 0.0566, 0.3811], ["O", "8f", 0.0126, 0.4806, 0.6485], ["O", "8f", 0.0748, 0.3409, 0.0519], ["O", "8f", 0.1062, 0.0504, 0.7864], ["O", "8f", 0.1098, 0.0071, 0.4378], ["O", "8f", 0.1199, 0.1792, 0.6129], ["O", "8f", 0.1784, 0.3746, 0.3821], ["O", "8f", 0.1883, 0.403, 0.2133], ["O", "8f", 0.2444, 0.3996, 0.077]], "relaxed_in": "r²SCAN+U (U = 2.5 eV on Fe)", "starting_structure": "a calculated one from the Materials Project"}, "ground_state": {"method": "r²SCAN+U", "program": "dft", "energy_above_hull_meV_per_atom": 37, "magnetic_order": "antiferromagnetic"}, "notes_on_the_results": {"notes": ["Where the asymmetry is near 1, Vzz's sign and axis say little.", "The remaining notes are on the crystal's structure and ground state.", "The crystal's relaxation began in space group C2 with 52 atoms in the primitive cell, and ended within 0.03 Å of the higher symmetry of space group C2/c.", "The electrons with a U may settle in several states, and this is the lowest that a search found in this cell."]}, "run_times": {"this_property": ["r²SCAN+U single point with electric field gradients (104 atoms, 50 k-points, spin-polarised): 21 min on 32 vCPUs (AMD EPYC)."]}}